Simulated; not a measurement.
{"formula": "Ca3Pd3Au", "space_group": "Cmcm", "property": "Bader charges", "method": {"name": "r²SCAN, with Bader's analysis of the density", "program": "our DFT code", "known_error": "In our tests on over 100 crystals, our DFT code's and VASP's mean charges of an element differed by 0.01 e in the median, and by about 0.3 e at most, in perchlorates, where our DFT code's match a calculation with all the electrons."}, "notes": ["Sites are numbered by element in the order of the structure's list, and are given only where an element's atoms differ by 0.05 e or more.", "A Bader charge is not an oxidation state: in a salt it's usually smaller, and in an alloy it also counts how the atoms share the space.", "Our own script averages the atoms' charges, and gives any maximum of the density on a bond between two like atoms of a non-metal or metalloid to those atoms.", "Electrons between the atoms, as in an electride, count as an atom's unless the density has a maximum there.", "The values leave out spin–orbit coupling."], "values": {"mean_charges_e": {"Ca": 1.37, "Pd": -1.08, "Au": -0.88}, "charges_of_unlike_sites_e": {"Pd1": -1.37, "Pd2": -0.93}, "mean_basin_volumes_Å3": {"Ca": 14.4, "Pd": 28.1, "Au": 28.2}}, "structure": {"cell": {"a": 4.331, "b": 10.283, "c": 13.991}, "sites": [["Ca", "4c", 0, 0.0232, 0.25], ["Ca", "8f", 0, 0.3027, 0.0996], ["Pd", "4c", 0, 0.7394, 0.25], ["Pd", "8f", 0, 0.4079, 0.5949], ["Au", "4a", 0, 0, 0]], "relaxed_in": "r²SCAN", "starting_structure": "a calculated one from the Alexandria database"}, "ground_state": {"method": "r²SCAN", "program": "our DFT code", "energy_above_hull_meV_per_atom": 44, "magnetic_order": "none"}, "run_times": {"this_property": ["Our DFT code, r²SCAN single point with Bader charges (14 atoms, 288 k-points): 11 s on 16 vCPUs (AMD EPYC)."]}}